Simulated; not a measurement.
{"formula": "RaHf(BO3)2", "space_group": "R-3c", "property": "electric field gradients and quadrupole couplings", "method": {"name": "r²SCAN", "program": "dft", "known_error": "In our tests on 74 crystals, 83 quadrupole couplings of various elements lay typically 10% from the measured ones, and within 25% four times in five, though small ones can be far off."}, "notes": ["The gradients are for atoms at rest. Vzz is the tensor's principal value of largest size. A coupling is the size of eQVzz/h, for the isotope's tabulated quadrupole moment Q (Stone, IAEA, INDC(NDS)-0833, 2021).", "Spin–orbit coupling is left out, which can move the gradients at and beside Hf. In our tests it moved some heavy elements' by next to nothing, and Bi's in Bi₂Se₃ by over half.", "We haven't compared a gradient at Ra with measurement, so the known error doesn't cover it.", "The remaining notes are on the crystal's structure and ground state.", "Nearly all the compounds of Ra from which the hull is built are copies of like elements' compounds, so a missing competing phase is likelier than usual.", "The gap in r²SCAN is typically 20 to 30% too narrow, by our tests."], "caution": "Some of these results are doubtful; see the notes after them.", "structure": {"cell": {"a": 5.221, "c": 33.993}, "sites": [["Ra", "6a", 0, 0, 0.25], ["Hf", "6b", 0, 0, 0], ["B", "12c", 0, 0, 0.1313], ["O", "36f", 0.032, 0.4888, 0.297]], "relaxed_in": "r²SCAN", "starting_structure": "a guess, made by putting other elements into another crystal's structure, with its cell estimated from like compounds, by learned potentials and a fit to DFT's volumes"}, "values": {"sites": {"Ra": {"Vzz_1e21_V_per_m2": 14.7, "asymmetry": 0.0}, "Hf": {"Vzz_1e21_V_per_m2": 0.64, "asymmetry": 0.0, "isotope": "177Hf", "quadrupole_coupling_size_MHz": 52.3, "highest_NQR_line_MHz": 11.2}, "B": {"Vzz_1e21_V_per_m2": 2.71, "asymmetry": 0.0, "Vzz_axis": "along c", "isotope": "11B", "quadrupole_coupling_size_MHz": 2.66, "highest_NQR_line_MHz": 1.33}, "O": {"Vzz_1e21_V_per_m2": -5.7, "asymmetry": 0.92, "isotope": "17O", "quadrupole_coupling_size_MHz": 3.53, "highest_NQR_line_MHz": 0.947}}}, "ground_state": {"method": "r²SCAN", "program": "dft", "energy_above_hull_meV_per_atom": 0, "magnetic_order": "none"}, "notes_on_the_results": {"notes": ["By Löwdin's projections, B's p orbital along the axis of Vzz holds 0.52 electrons, and the two across it 0.64 each on average. These counts move charge from anions to cations, so they compare only between sites with like neighbours, and to about 0.03 electron. In our tests an imbalance of under 0.2 electron followed the gradient poorly.", "Where the asymmetry is near 1, Vzz's sign and axis say little."]}, "run_times": {"this_property": ["r²SCAN single point with electric field gradients (20 atoms, 196 k-points): 37 s on 4 vCPUs (Intel Xeon).", "r²SCAN single point (20 atoms, 196 k-points): 50 s on 4 vCPUs (Intel Xeon).", "Together these used 5.8 vCPU-minutes."]}}